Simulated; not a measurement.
{"property": "capture of carriers at a defect's level", "host": "4H-SiC", "formula": "SiC", "space_group": "P6_3mc", "defect": "Be on a site of Si next to F on a site of C", "symbol": "Be_Si–F_C", "level": "(+1/0)", "lies_on": "the hexagonal site of Si and the quasi-cubic site of C", "series": ["Capture at the levels of Be_Si–F_C in 4H-SiC", "Capture at the (+1/0) level of Be_Si in 4H-SiC, alone and with a neighbouring defect", "Capture at the (+1/0) level of F_C in 4H-SiC, alone and with a neighbouring defect"], "method": "Every value is calculated by DFT, and not measured, in our plane-wave PAW DFT code. Each is under its method's name: the screened hybrid HSE06; DD-r²SCAN, which is r²SCAN with a share of 1/ε∞ = 0.151 of unscreened exact exchange; the middle-range hybrid HISS; or plain r²SCAN, whose gap is too narrow. The cell has 160 sites, on r²SCAN's lattice, with a shifted 2×2×2 k-mesh and smooth cutoffs centred on 510 eV (HSE06 and HISS) and 570 eV (DD-r²SCAN and r²SCAN). Each charge's start came from a search of many sites, shapes and spins in r²SCAN and HSE06, on an earlier build. HSE06 relaxed those starts. To find two states that a downhill path joins, one charge's structure is then given the other charge and relaxed. Each method relaxed both states at those spins, and followed each along the line through the minima, with closed shells kept unpolarised. Lower electronic states were searched for at both minima's structures, and not at the other points. The points take a looser SCF tolerance than the default, which moved a test's energy by under 0.2 meV. Where the carrier leaves its orbital on the defect, the difference of the two curves is extended as a straight line. Levels have Kumagai and Oba's correction (Phys. Rev. B 89, 195205), and count from that method's own band edges. The ions beyond the cell are added, as a second vibration that a point charge displaces, to the relaxation energies, Huang–Rhys factors, light, barriers and cross-sections. Cross-sections follow Alkauskas, Yan and Van de Walle (Phys. Rev. B 90, 075202), on each method's anharmonic curves. All take HSE06's electron–phonon coupling with the bands within 26 meV of the edge, uncorrected for the cell's charge, and a point charge's Sommerfeld factor at HSE06's harmonic mean mass. That analysis is by our own code. There is no spin–orbit coupling, dispersion term, vibrational entropy or narrowing of the gap by vibrations.", "lab_check": {"result": "This kind missed most of the marks that were set before it was compared with measurements. Only its levels passed. The figures are HSE06's, mostly for Si, Ge and GaN, and no gate oxide or silicon nitride was checked.", "levels": "Passed in HSE06 and DD-r²SCAN, and missed in the other two. 55 of 57 were found, and missed by 0.13 eV on average (10% of the gap), and by up to 0.67. DD-r²SCAN's missed by 0.13, HISS's by 0.18 and r²SCAN's by 0.28. Differences within a host missed by 0.14 eV, which is 90% of their mean size, though those over 0.2 eV had the right sign in 93% of pairs. The only three in oxides (Ga₂O₃ and ZnO) were all about 0.4 eV too shallow (34 to 71% of their depth). HSE06's gaps of GaN and AlN are 8% too narrow, and the other hybrids' 5 to 16% too wide. Oxides' gaps may be further off.", "relaxation_energies": "Missed. 20 were too large by 0.17 eV on average (53% of the measured mean), as an offset and not a factor, and the other hybrids' were larger still. In GaN about 0.07 eV of that comes from how the measured ones are defined. Changes within a host were good to 28%, and those over 0.1 eV had the right sign in 96% of pairs. Ten phonon energies were 37% too low, largely as they leave out the ions beyond the cell.", "light": "Missed. All 16 energies were too low, by 0.45 eV on average (17%; DD-r²SCAN's missed by 12% and HISS's by 11%) and by up to 1.3 in ZnO, though changes over 0.2 eV within a host all had the right sign. Ten widths in GaN were within 11% on average, but their order was unreliable.", "cross_sections": "Missed badly. 30 of 44 got a value. The 16 that release under three times their relaxation energy were off by a median factor of 10, and by up to 10⁵. The other 14 were off by a median factor of about 6,000, and by up to 10¹⁰ or more, nearly all too low, as were all 7 at attractive centres.", "barriers": "Missed. The cross-sections' own had a value for only 11, which missed by 0.02 eV on average, or as much as their size. Of the 16 classical barriers on the curves, 8 were under 0.1 eV, and the rest were 0.12 to 2.3 eV. So a high barrier or a small cross-section here doesn't show that the real capture is slow."}, "known_error": "A random sample, of 69 levels of 25 defects, was repeated in HSE06 in a cell about twice as large, at one k-point. In gaps over 2 eV the levels moved by 0.3% of the gap on average, the relaxation energies by 1.5% of their mean and the barriers by 5% of theirs. In narrower gaps those were 1.3%, 7% and 27%, the last mostly in a few cases. Cross-sections typically moved under twofold, but at worst by over 10⁵ (in Ge). By the later, fuller set of those repeats, about one in nine distances between the minima, and one in seven Huang–Rhys factors, moved by 10% or more. Searching 26 crossings in all coordinates changed their barriers by about 20% of their mean, and lowered 5 by over 0.1 eV. In a small cell, VASP's HSE06 repeated 172 sums of the two relaxation energies to 0.3% of their mean in the wider gaps, and to 0.5% in the narrower. In one more it ended in another electronic state, and was 55% higher. A barrier that rests on an extended curve is rough. Searching 61 defects again, with three times the random moves, found a lower state at 7 of their 183 stable charges (4%).", "definitions": "Q is the mass-weighted distance along the straight line from the higher charge's minimum (x = 0) to the lower's (x = 1). A charge's relaxation energy is its energy at the other's structure above its own minimum. Its phonon energy is from the cell's curvature along Q about that minimum, and its Huang–Rhys factor counts the phonons in its relaxation. A barrier on the curves is the least classical energy at which the two states meet, with the carrier at its band's edge. Tunnelling or a crossing off the line can make a real activation energy far lower, and a repulsive centre's field adds to it. Marcus's is (released − λ)²/4λ, for the mean relaxation energy λ, where the two are within twofold. A capture is inverted if it releases more than the final charge's relaxation energy. Light's energies are vertical ones, between the level and that band's edge. They're given where they lie in the gap and both charges keep the carrier on the defect, and don't show that it glows. A width is at half height, for a Gaussian. It takes one vibration along the line for all those in the cell, and so is narrower than they would give wherever soft and stiff ones both take part. A cross-section is for direct capture by many phonons alone, into one final structure, and is the coefficient over √(3kT/m), with the density-of-states mass. It leaves out capture through excited or hydrogen-like states, other vibrations, Auger capture and light, so a real one can be far larger. The carrier is taken to be in its band, though many oxides trap holes by themselves. A host's atom between the sites, with an empty site beside it, has sometimes just swung aside by about 1 Å, with its bonds whole. A small v is a vacancy.", "notes_with_values_in_HSE06_unless_they_name_another_method": ["Some of these results are doubtful; see the notes after them."], "band_gap_eV": {"HSE06": 3.14, "DD-r²SCAN": 3.5, "HISS": 3.68, "r²SCAN": 2.61}, "level_above_valence_band_eV": {"HSE06": 2.09, "DD-r²SCAN": 2.17, "HISS": 2.45, "r²SCAN": 1.63}, "distance_between_the_minima_u½Å": {"HSE06": 3.28, "DD-r²SCAN": 3.45, "HISS": 3.49, "r²SCAN": 3.21}, "longest_move_of_an_atom_Å": {"HSE06": 0.65, "DD-r²SCAN": 0.68, "HISS": 0.69, "r²SCAN": 0.64}, "part_of_each_relaxation_energy_from_ions_beyond_the_cell_eV": 0.09, "states": [{"charge": 1, "net_spin_μB": 0, "structure_in_HSE06": "One F lies 0.32 Å from a 4-fold site of C, with 2 Si at 1.91 Å. One Be lies 0.41 Å from a 4-fold site of Si, with 3 C at 1.79 to 1.80 Å. Those two atoms are 2.53 Å apart.", "relaxation_energy_eV": {"HSE06": 0.69, "DD-r²SCAN": 0.77, "HISS": 0.85, "r²SCAN": 0.66}, "phonon_energy_meV": {"HSE06": 30, "DD-r²SCAN": 31, "HISS": 32, "r²SCAN": 29}, "Huang_Rhys_factor": {"HSE06": 21.0, "DD-r²SCAN": 23.0, "HISS": 25.0, "r²SCAN": 20.0}}, {"charge": 0, "net_spin_μB": 1, "structure_in_HSE06": "One F lies 0.52 Å from a 4-fold site of C, with 2 Si at 1.84 to 1.85 Å. One Be lies 0.38 Å from a 4-fold site of Si, with 3 C at 1.79 to 1.80 Å. Those two atoms are 2.47 Å apart.", "relaxation_energy_eV": {"HSE06": 0.53, "DD-r²SCAN": 0.66, "HISS": 0.68, "r²SCAN": 0.53}, "phonon_energy_meV": {"HSE06": 38, "DD-r²SCAN": 40, "HISS": 41, "r²SCAN": 38}, "Huang_Rhys_factor": {"HSE06": 12.0, "DD-r²SCAN": 15.0, "HISS": 15.0, "r²SCAN": 12.0}}], "electron_capture": {"reaction": "Be_Si–F_C(+1) + e⁻ → Be_Si–F_C(0)", "centre": "attractive", "energy_released_eV": {"HSE06": 1.05, "DD-r²SCAN": 1.33, "HISS": 1.23, "r²SCAN": 0.97}, "barrier_on_the_curves_eV": {"HSE06": "not found, as the level stops moving", "DD-r²SCAN": "not found, as the level stops moving", "HISS": "not found, as the level stops moving", "r²SCAN": "not found, as the level stops moving"}, "Marcus's_barrier_eV": {"HSE06": 0.08, "DD-r²SCAN": 0.13, "HISS": 0.07, "r²SCAN": 0.06}, "emitted_light_eV": {"HSE06": 0.52, "DD-r²SCAN": 0.67, "HISS": 0.55, "r²SCAN": 0.44}, "absorbed_light_that_frees_the_carrier_eV": {"HSE06": 1.74, "DD-r²SCAN": 2.1, "HISS": 2.09, "r²SCAN": 1.63}, "no_cross_section": "The curves give none."}, "hole_capture": {"reaction": "Be_Si–F_C(0) + h⁺ → Be_Si–F_C(+1)", "centre": "neutral", "energy_released_eV": {"HSE06": 2.09, "DD-r²SCAN": 2.17, "HISS": 2.45, "r²SCAN": 1.63}, "barrier_on_the_curves_eV": {"HISS": "over 2.5"}, "Marcus's_barrier_eV": {"HSE06": 0.89, "DD-r²SCAN": 0.74, "HISS": 0.92, "r²SCAN": 0.45}, "emitted_light_eV": {"HSE06": 1.4, "DD-r²SCAN": 1.4, "HISS": 1.59, "r²SCAN": 0.98}, "its_width_at_0_K_eV": {"HSE06": 0.34, "DD-r²SCAN": 0.35, "HISS": 0.36, "r²SCAN": 0.33}, "absorbed_light_that_frees_the_carrier_eV": {"HSE06": 2.62, "DD-r²SCAN": 2.83, "HISS": 3.13, "r²SCAN": 2.17}, "doubts_on_the_cross_section": "In HSE06 the capture releases over three times its relaxation energy, where one vibration gives far too little, and other routes usually take over.", "direct_multiphonon_cross_section_at_300_K_cm²": {"HSE06": 7.3e-23, "DD-r²SCAN": 8.9e-23, "HISS": 2.8e-24, "r²SCAN": 2.3e-19}, "its_range_among_the_hybrids_in_decades": 1.5, "in_HSE06": {"coupling_eV_per_u½Å": 0.022, "coupling_taken_at": "Be_Si–F_C(+1)", "Sommerfeld_factor_at_300_K": 1.0, "coefficient_at_300_K_cm³_per_s": 6.7e-16, "cross_section_cm²": {"150 K": 4.5e-23, "450 K": 1.7e-22}, "its_activation_energy_near_300_K_eV": 0.04}}, "agreement_between_methods": {"the_level_lies": {"in the gap's upper half": "HSE06, DD-r²SCAN, HISS and r²SCAN"}, "the_electron's_capture_is": {"inverted": "HSE06, DD-r²SCAN, HISS and r²SCAN"}, "the_hole's_capture_is": {"inverted": "HSE06, DD-r²SCAN, HISS and r²SCAN"}, "range_of_λ_among_the_hybrids_as_percent_of_its_mean": 22}, "atoms_in_HSE06": {"orbital_that_takes_the_carrier": "By Löwdin's projections at x = 0.5 and one k-point, which can make like atoms differ, it has 37% on Si2 (mostly p), 11% on Si3 (mostly p) and 8% on Si1 (mostly p), and 10% on the half of the atoms that is furthest from the defect.", "bonds_and_near_distances_that_change_most_Å_from_+1_to_0": ["Si2–F1 1.914 → 2.576", "Si3–F1 2.509 → 1.852", "Si1–F1 1.907 → 1.836", "Si5–C5 1.929 → 1.880", "Si4–C4 1.929 → 1.890", "Si3–C6 1.802 → 1.837"], "columns": "atom | place at x = 0, in Å from the defect's middle | move to x = 1, in Å | moments at x = 0 and 1, in μB | Bader charges likewise", "nearest_atoms": ["F1 | 1.06 -0.61 -0.32 | 0.01 0.48 -0.43 | 0.00 0.07 | -0.94 -0.99", "Be1 | -1.06 0.61 0.32 | 0.02 -0.02 -0.01 | 0.00 0.02 | 1.67 1.67", "C1 | -2.27 -0.46 -0.45 | 0.00 -0.01 0.01 | 0.00 0.01 | -2.89 -2.90", "C2 | -0.74 2.19 -0.45 | 0.01 0.00 0.00 | 0.00 0.00 | -2.89 -2.89", "C3 | -0.74 0.43 2.08 | 0.00 -0.01 -0.01 | 0.00 0.00 | -2.90 -2.90", "Si1 | 2.51 0.49 0.26 | -0.01 0.04 -0.06 | 0.00 0.04 | 2.90 2.90", "Si3 | 0.81 -0.47 -2.81 | 0.03 0.03 0.25 | 0.00 0.03 | 2.81 2.92", "C5 | -0.72 -3.10 -0.46 | -0.04 -0.07 0.01 | 0.00 0.04 | -2.85 -2.88", "C6 | -0.75 -1.36 -2.97 | 0.03 0.02 0.04 | 0.00 0.01 | -2.86 -2.86", "Si4 | 3.89 3.09 0.18 | 0.01 0.02 0.00 | 0.00 0.00 | 2.84 2.85", "Si5 | -0.73 -4.92 0.18 | -0.01 -0.02 0.00 | 0.00 0.03 | 2.84 2.85"]}, "curves_in_HSE06": {"columns": "x | Q in u½Å | the cell's energy in eV above its own minimum, of Be_Si–F_C(+1) | of Be_Si–F_C(0). Brackets mark a point that the curve leaves out, as one charge's electrons are changing their state there or before it, and a dash one that wasn't obtained.", "points": ["-0.84 | -2.74 | 2.691 | 3.119", "-0.69 | -2.28 | 1.477 | 1.945", "-0.52 | -1.71 | 0.635 | 1.129", "-0.41 | -1.35 | 0.336 | 0.834", "0.00 | 0.00 | 0.000 | 0.446", "0.17 | 0.55 | 0.025 | 0.404", "0.50 | 1.64 | 0.167 | 0.260", "0.67 | 2.19 | 0.272 | 0.146", "0.83 | 2.73 | 0.410 | 0.044", "1.00 | 3.28 | 0.605 | 0.000", "1.31 | 4.30 | 1.256 | 0.242", "1.47 | 4.83 | 1.840 | 0.638", "1.66 | 5.45 | 2.839 | 1.436", "1.84 | 6.05 | 4.207 | 2.623"]}, "host_crystal": {"primitive_cell_Å": ["3.0779 0.0000 0.0000", "-1.5390 2.6655 0.0000", "0.0000 0.0000 10.0772"], "supercell_matrix": [[0, 4, 0], [2, -1, -1], [-5, -2, 0]], "nearest_image_Å": 12.3, "means_over_directions_in_r²SCAN": {"optical_permittivity": 6.64, "static_permittivity": 10.0, "mean_longitudinal_optical_phonon_meV": 121}, "masses_of_one_band_and_valley_in_HSE06": {"electron": {"density_of_states": 0.35, "harmonic_mean": 0.34}, "hole": {"density_of_states": 1.6, "harmonic_mean": 0.68}}}, "notes_on_the_results": {"notes_with_values_in_HSE06_unless_they_name_another_method": ["Be_Si–F_C(0) is never the lowest charge (a negative U), by at least 0.09 eV: +1 and -1 are equal at 2.00 eV from the valence band's edge.", "In HSE06, DD-r²SCAN, HISS and r²SCAN the level stops moving along the line before it reaches the conduction band. An excited state, which an extended curve may follow, or other motions could still take it there, so this doesn't show that electrons are captured slowly.", "In HSE06, DD-r²SCAN, HISS and r²SCAN the carrier moves to other atoms on the way to the conduction band, and the curves follow it. Its first orbital might still reach the band.", "In HSE06, DD-r²SCAN, HISS and r²SCAN an atom moves by over 0.6 Å, so one straight vibration describes the change only roughly.", "In HISS the bound on the hole's barrier holds only on this straight line. Two parabolas with the mean relaxation energy would cross at under half that height, so a bent path may be far lower."]}, "run_times": ["HSE06 relaxation and search for lower electronic states in our DFT code, 3 runs (160 atoms): 24 to 31 s each on one H100.", "HSE06 in our DFT code: both charges' relaxations, the points of both curves, and the searches for lower electronic states (160 atoms): 229 s on one H100.", "HSE06 relaxation of the perfect supercell, and band edges in the primitive cell, in our DFT code (160 atoms): 17 s on one H200.", "HSE06 electron–phonon couplings with the band edges in our DFT code (160 atoms): 152 s on one H100.", "DD-r²SCAN in our DFT code: both charges' relaxations, the points of both curves, and the searches for lower electronic states (160 atoms): 328 s on one H100.", "DD-r²SCAN relaxation of the perfect supercell, and band edges in the primitive cell, in our DFT code (160 atoms): 17 s on one H200.", "HISS in our DFT code: both charges' relaxations, the points of both curves, and the searches for lower electronic states (160 atoms): 284 s on one H100.", "HISS relaxation of the perfect supercell, and band edges in the primitive cell, in our DFT code (160 atoms): 24 s on one H200.", "r²SCAN in our DFT code: both charges' relaxations, the points of both curves, and the searches for lower electronic states (160 atoms): 1,540 s on 32 vCPUs (Intel Xeon 6975P-C).", "r²SCAN relaxation of the perfect supercell, and band edges in the primitive cell, in our DFT code (160 atoms): 28 s on 32 vCPUs (AMD EPYC)."]}